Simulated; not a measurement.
{"formula": "SrAu4Sn", "space_group": "F-43m", "property": "relaxed structure and formation energy", "method": {"name": "r²SCAN", "program": "dft", "known_error": "On alloys and other crystals with few anions or none in our tests, it missed measured formation enthalpies by 0.05 eV per atom and volumes by 1.5% on average. Its competing phases and elements may have used any of our builds. Put on one zero, their energies agreed within 0.13 meV per atom in nine of ten, but about one magnetic run in fifty ended in another state."}, "notes": ["A learned potential took the relaxation's first steps, and DFT finished it. No distortion of lower symmetry was looked for, except any that an order of spins or orbitals brings, so the crystal may be unstable against one.", "The values with spin–orbit coupling rest on a further run, with no atom moved. All the others leave it out.", "The hull is built from a list of measured and predicted phases of these elements, in the same method. Most of those were relaxed by a learned potential and then loosely by DFT, which in a few left the potential's cell as it was.", "In our tests the cohesive energies of 22 transition metals missed by 0.4 eV per atom on average, and a compound carries its elements' errors in proportion.", "The states at the Fermi level are averaged over about 0.1 eV.", "The formation energy is relative to fcc Sr (ferromagnetic in r²SCAN, unlike the real metal; the moments lower that metal by about 8 meV per Sr atom), fcc Au and grey Sn.", "Our list of phases has no other structure of this formula, so none was compared.", "r²SCAN puts grey tin, the reference for Sn, about 0.1 eV per atom too far below white tin, the metal (against the real difference in Mehl et al., arXiv:2010.07168). So a metal's formation energy can be about 0.1 eV too high for each Sn atom, as our fit to measured intermetallics also finds, with a wide scatter. That changes its energy above the hull only where elemental Sn is a competing phase."], "structure": {"cell": {"a": 8.017}, "sites": [["Sr", "4a", 0, 0, 0], ["Au", "16e", 0.6249, 0.6249, 0.6249], ["Sn", "4c", 0.25, 0.25, 0.25]], "relaxed_in": "r²SCAN", "before_relaxation": {"source": "a calculated one from the Alexandria database", "space_group": "F-43m", "cell": {"a": 8.104}, "sites": [["Sr", "4a", 0, 0, 0], ["Au", "16e", 0.6249, 0.6249, 0.6249], ["Sn", "4c", 0.25, 0.25, 0.25]]}}, "values": {"formation_energy_eV_per_atom": -0.405, "energy_above_hull_meV_per_atom": 92, "cohesive_energy_eV_per_atom": 3.53, "band_gap_eV": 0.0, "states_at_fermi_level_per_eV_per_atom": 0.2, "unenhanced_sommerfeld_coefficient_mJ_per_K2_per_mol_of_atoms": 0.48, "density_g_per_cm3": 12.81, "volume_Å3_per_atom": 21.47, "magnetic_order": "none", "formation_energy_with_spin_orbit_eV_per_atom": -0.401, "band_gap_with_spin_orbit_eV": 0.0, "states_at_fermi_level_with_spin_orbit_per_eV_per_atom": 0.23, "dimensions_of_bonding": 3, "is_polar": false, "nearest_neighbours_Å": {"Au–Au": 2.83, "Au–Sn": 3.32, "Sr–Au": 3.32}, "neighbours": {"Sr": "12 Au at 3.32 Å and 4 Sn at 3.47 Å", "Au": "6 Au (3 at 2.83 and 3 at 2.84 Å), 3 Sn at 3.32 Å and 3 Sr at 3.32 Å [icosahedron]", "Sn": "12 Au at 3.32 Å and 4 Sr at 3.47 Å"}, "lowest_mixture_of_other_formulas": [{"formula": "SrAu5", "space_group": "P6/mmm", "share_of_atoms": 0.5, "formation_energy_eV_per_atom": -0.482, "structure_is_from": "the Materials Project"}, {"formula": "SrAu3Sn2", "space_group": "C2/m", "share_of_atoms": 0.5, "formation_energy_eV_per_atom": -0.511, "structure_is_by_analogy": true}], "energy_above_that_mixture_meV_per_atom": 92}, "notes_on_the_results": {"notes": ["No lower state came from starting with parallel or opposed spins.", "It has no gap, as the valence and conduction bands overlap, by at least 0.47 eV.", "With spin–orbit coupling it has no gap, as the valence and conduction bands overlap by at least 0.56 eV. Without it there is none, as they overlap by at least 0.47 eV. The two overlaps come from different k-points, so a change in them needn't all be the coupling's."]}, "run_times": {"relaxation_and_ground_state": ["The learned potential PET-MAD, first guess at the structure, which DFT may not use (6 atoms): 13 s on 4 vCPUs (AMD EPYC).", "r²SCAN single point, 8 runs: from 4 s (6 atoms, 6×6×6 k-mesh, light settings) to 20 s (12 atoms, 108 k-points, spin-polarised, light settings) on 4 vCPUs, summing to 76 s.", "r²SCAN relaxation (6 atoms, 7×7×7 k-mesh, 4 steps): 10 s on 4 vCPUs (Intel Xeon).", "r²SCAN single point with band energies, 3 runs (6 atoms, 7×7×7 k-mesh): from 9 s (bands at 24 k-points) to 41 s (bands at 201 k-points) on 4 vCPUs (AMD EPYC), summing to 63 s.", "r²SCAN single point with density of states (6 atoms, 5×5×5 k-mesh, 10×10×10 k-mesh for the density of states): 10 s on 4 vCPUs (AMD EPYC).", "r²SCAN+SOC single point with density of states (6 atoms, 5×5×5 k-mesh, 10×10×10 k-mesh for the density of states): 17 s on 16 vCPUs (AMD EPYC).", "r²SCAN+SOC single point with band energies (6 atoms, 5×5×5 k-mesh, bands at 10 k-points): 14 s on 4 vCPUs (Intel Xeon).", "Together these used 17 vCPU-minutes."]}}